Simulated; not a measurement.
{"formula": "LaMgAu2Al2", "space_group": "P-3m1", "property": "orbital make-up of the electronic states", "method": {"name": "r²SCAN, with Löwdin's projections of the states", "program": "our DFT code", "known_error": "In our tests on 61 crystals, our DFT code and VASP agreed within 0.05 eV on a centre and 1 point on a share nine times in ten, but another choice of orbitals often changes a share by 10 to 60% of itself, and typically moves a centre by 0.1 eV, or by 0.3 for an early metal's d and 0.7 for a metal's p."}, "notes": ["Our DFT code projects the states on free atoms' orbitals, made orthogonal by Löwdin's method, and our own script averages over energy, so counts and shares are approximate.", "A shell's centre is the mean energy of the middle 80% of its filled states, over all its element's atoms, and its marks are the means around their 10% and 90% points. Its count includes its share of the bonds, so a formally empty shell has one too.", "Energies are from the Fermi level, and states are counted down to −12 eV, or −17 for La 5d and Al 3p. A shell may have gaps between its marks, so its centre is a mean and needn't be a level. Weight in a distant band can pull a mark far out, and the centre too.", "Densities of states are of both spins, and are converged to about 5%, except beside narrow peaks and in dips. Those at the Fermi level are averaged over about 0.1 eV, so beside a steep edge they take in its tail.", "The rest of the states lies in shells that aren't named, such as most elements' outer s, or in no orbital, as between the atoms. Most metals' empty p shells aren't projected on, so their neighbours' counts and shares take in part of that weight.", "The d shell of La is wide enough to take in part of the neighbours' states, so its weight in the filled states and at the Fermi level can be too high.", "The f shell of La is empty in the free atom, so its count is mixed in from other states, and its weight in the filled states and at the Fermi level depends much on the projection.", "These states are calculated without spin–orbit coupling, which would split Au 5d."], "values": {"filled_shells": {"La 5d": {"electrons_per_atom": 2.2, "centre_eV": -2.06, "lower_mark_eV": -5.9, "upper_mark_eV": -0.2}, "La 4f": {"electrons_per_atom": 0.1, "centre_eV": -1.85, "lower_mark_eV": -5.4, "upper_mark_eV": -0.2}, "Au 5d": {"electrons_per_atom": 9.6, "centre_eV": -5.39, "lower_mark_eV": -6.3, "upper_mark_eV": -4.3}, "Al 3p": {"electrons_per_atom": 2.7, "centre_eV": -2.84, "lower_mark_eV": -6.7, "upper_mark_eV": -0.4}}, "states_at_the_fermi_level_per_eV_per_atom": 0.49, "mean_states_per_eV_per_atom_in_ranges_from_the_fermi_level": {"−1.5 to 0 eV": 0.48, "−0.3 to 0 eV": 0.51, "0 to 0.3 eV": 0.5, "0 to 1.5 eV": 0.36}, "shares_at_the_fermi_level_percent": {"La 5d": 42, "Al 3p": 36, "Au 5d": 7, "La 4f": 3, "the rest": 13}, "states_at_the_fermi_level_per_eV_per_atom_of_its_element": {"La 5d": 1.23, "La 4f": 0.076, "Au 5d": 0.098, "Al 3p": 0.53}}, "structure": {"cell": {"a": 4.461, "c": 7.303}, "sites": [["La", "1a", 0, 0, 0], ["Mg", "1b", 0, 0, 0.5], ["Au", "2d", "1/3", "2/3", 0.3], ["Al", "2d", "1/3", "2/3", 0.6912]], "relaxed_in": "r²SCAN", "starting_structure": "a calculated one from the Alexandria database"}, "ground_state": {"method": "r²SCAN", "program": "our DFT code", "energy_above_hull_meV_per_atom": 31, "magnetic_order": "none"}, "notes_on_the_results": {"notes": ["Within 1.5 eV of the Fermi level the density of states, per eV and atom and averaged over about 0.1 eV, is highest (0.67) at the upper end of that range. Within 1.5 eV of the Fermi level it is lowest (0.15) at +1.25 eV."]}, "run_times": {"this_property": ["Our DFT code, r²SCAN single point with density of states (6 atoms, 405 k-points, 2,601-point k-mesh for the density of states): 10 s on 16 vCPUs (AMD EPYC)."]}}